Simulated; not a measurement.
{"formula": "KTbGeS4", "space_group": "P2_1", "property": "phonon spectrum", "method": {"name": "harmonic phonons by finite displacements in r²SCAN+rVV10", "program": "Our DFT code for the forces and phonopy 4.13 for the interpolation, with our own scripts for the force constants and sums", "known_error": "In our tests of r²SCAN on insulators without moments, the highest optical frequency at Γ, without any longitudinal shift, was typically 1.3% from the measured one (91 crystals) and the entropy at 298 K 1.2% (62), with nine in ten within about 6 and 4%, but one soft polar mode was 30% too low."}, "notes": ["The force constants are from frozen waves at 8 distinct wavevectors, on a superlattice that is at least 12 Å across.", "The LO–TO splitting is from Born charges and ε∞ found by perturbation theory in our DFT code with r²SCAN.", "The optical frequencies at Γ are without the shift of the longitudinal modes.", "The sums over the modes are given whether or not the crystal survives to each temperature, and leave out anharmonicity and thermal expansion.", "The sums also lack the part of the 4f electrons that are held in the core.", "An instability between the calculated wavevectors could be missed, as could a weak one to a uniform strain.", "The Debye temperature is that of a Debye spectrum with the same mean frequency, and can lie far from the usual one, which rests on the sound waves.", "The dispersion's lines are in the reciprocal axes of the conventional cell, and run from Γ up to the wave that doubles the primitive cell. A point with * is interpolated, which is least sure for the lowest branches, and can make a real mode imaginary. At ζ = 0 the longitudinal modes have their shift for that direction.", "Wavevectors q are in the reciprocal axes of the conventional cell.", "Our tests of these vibrations against measurement had no crystal with a partly filled 4f shell in the core.", "The remaining notes are on the crystal's structure and ground state.", "Tb is calculated as trivalent, with its 4f electrons held in the core, so their moment and levels are left out. Its PAW file is pslibrary's, regenerated with an added f projector that was set by agreement with VASP.", "The gap in r²SCAN+rVV10 is usually too narrow, but the 4f levels that are left out, above all Pr's and Tb's, can really lie inside a wide gap, and make the real one narrower still."], "structure": {"cell": {"a": 6.466, "b": 6.64, "c": 8.518, "beta": 107.81}, "sites": [["K", "2a", 0.2389, 0, 0.4374], ["Tb", "2a", 0.2707, 0.0145, 0.9478], ["Ge", "2a", 0.2782, 0.4805, 0.1781], ["S", "2a", 0.0682, 0.4172, 0.9247], ["S", "2a", 0.0769, 0.478, 0.3415], ["S", "2a", 0.4714, 0.7413, 0.7767], ["S", "2a", 0.4854, 0.7517, 0.2067]], "relaxed_in": "r²SCAN+rVV10", "starting_structure": "a measured one from the Crystallography Open Database"}, "values": {"has_imaginary_modes": false, "highest_frequency_cm-1": 447, "optical_frequencies_at_gamma_cm-1": [73, 75, 76, 79, 80, 83, 86, 96, 105, 107, 121, 123, 127, 134, 138, 142, 143, 152, 157, 172, 190, 196, 200, 211, 220, 234, 236, 248, 251, 266, 280, 380, 382, 384, 388, 408, 413, 425, 426], "highest_longitudinal_frequency_at_gamma_cm-1": 447, "frequencies_at_zone_boundary_cm-1": {"q = (0, 0, 1/2)": [23, 29, 47, 64, 67, 80, 82, 82, 90, 90, 101, 102, 108, 122, 123, 127, 132, 139, 142, 149, 152, 156, 173, 188, 197, 201, 211, 218, 234, 237, 252, 258, 266, 283, 380, 382, 384, 388, 408, 420, 429, 431], "q = (1/2, 0, 1/2)": [40, 46, 50, 51, 74, 78, 84, 86, 90, 96, 100, 106, 112, 115, 117, 126, 129, 138, 138, 143, 149, 174, 183, 190, 193, 196, 210, 219, 235, 238, 244, 260, 277, 282, 380, 381, 385, 385, 408, 412, 428, 447], "q = (0, 1/2, 0)": [46, 46, 52, 52, 74, 74, 80, 80, 86, 86, 104, 104, 116, 116, 133, 133, 137, 137, 142, 142, 167, 167, 188, 188, 209, 209, 215, 215, 235, 235, 251, 251, 265, 265, 379, 379, 398, 398, 416, 416, 422, 422], "q = (1/2, 0, 0)": [49, 55, 58, 62, 70, 77, 79, 82, 90, 92, 100, 104, 109, 111, 123, 127, 130, 133, 140, 145, 149, 172, 179, 192, 193, 196, 210, 220, 229, 241, 242, 266, 278, 285, 380, 381, 385, 385, 409, 411, 435, 439], "q = (0, 1/2, 1/2)": [49, 49, 55, 55, 76, 76, 83, 83, 85, 85, 108, 108, 115, 115, 130, 130, 133, 133, 144, 144, 166, 166, 186, 186, 211, 211, 216, 216, 233, 233, 250, 250, 264, 264, 379, 379, 397, 397, 414, 414, 425, 425], "q = (1/2, 1/2, 1/2)": [56, 56, 64, 64, 70, 70, 79, 79, 95, 95, 106, 106, 115, 115, 122, 122, 135, 135, 143, 143, 179, 179, 188, 188, 205, 205, 213, 213, 229, 229, 250, 250, 267, 267, 378, 378, 396, 396, 411, 411, 430, 430], "q = (1/2, 1/2, 0)": [57, 57, 62, 62, 73, 73, 80, 80, 97, 97, 102, 102, 112, 112, 129, 129, 135, 135, 140, 140, 179, 179, 187, 187, 204, 204, 212, 212, 230, 230, 252, 252, 267, 267, 378, 378, 397, 397, 412, 412, 429, 429]}, "dispersion_cm-1": {"(ζ, 0, 0)": {"ζ = 0": [0, 0, 0, 73, 75, 77, 80, 81, 83, 86, 96, 105, 107, 122, 123, 127, 134, 139, 143, 152, 154, 166, 172, 191, 196, 200, 213, 221, 234, 243, 251, 266, 272, 290, 380, 383, 384, 388, 408, 414, 426, 441], "ζ = 1/4*": [28, 31, 54, 71, 73, 74, 77, 79, 86, 90, 97, 104, 107, 117, 124, 125, 132, 136, 143, 149, 153, 165, 177, 188, 198, 199, 211, 220, 232, 241, 246, 266, 275, 288, 380, 382, 384, 387, 408, 413, 430, 441], "ζ = 1/2": [49, 55, 58, 62, 70, 77, 79, 82, 90, 92, 100, 104, 109, 111, 123, 127, 130, 133, 140, 145, 149, 172, 179, 192, 193, 196, 210, 220, 229, 241, 242, 266, 278, 285, 380, 381, 385, 385, 409, 411, 435, 439]}, "(0, ζ, 0)": {"ζ = 0": [0, 0, 0, 74, 76, 76, 79, 80, 83, 86, 105, 107, 112, 121, 123, 127, 134, 138, 142, 143, 152, 157, 173, 190, 198, 211, 216, 220, 236, 246, 248, 255, 266, 280, 382, 383, 388, 398, 413, 414, 425, 426], "ζ = 1/4*": [22, 28, 48, 70, 74, 76, 76, 80, 82, 86, 102, 107, 114, 119, 127, 130, 136, 139, 142, 143, 160, 162, 177, 190, 201, 209, 215, 219, 235, 243, 248, 255, 264, 274, 380, 381, 392, 399, 414, 415, 424, 425], "ζ = 1/2": [46, 46, 52, 52, 74, 74, 80, 80, 86, 86, 104, 104, 116, 116, 133, 133, 137, 137, 142, 142, 167, 167, 188, 188, 209, 209, 215, 215, 235, 235, 251, 251, 265, 265, 379, 379, 398, 398, 416, 416, 422, 422]}, "(0, 0, ζ)": {"ζ = 0": [0, 0, 0, 73, 75, 76, 80, 80, 83, 86, 96, 105, 107, 121, 123, 127, 134, 141, 143, 152, 157, 160, 172, 191, 196, 200, 211, 220, 234, 238, 251, 258, 266, 283, 380, 383, 384, 388, 408, 421, 426, 433], "ζ = 1/4*": [16, 19, 32, 68, 72, 79, 79, 81, 86, 89, 98, 105, 106, 122, 124, 129, 131, 142, 142, 151, 156, 156, 173, 189, 197, 200, 211, 219, 234, 237, 251, 258, 266, 283, 380, 383, 384, 388, 408, 420, 427, 433], "ζ = 1/2": [23, 29, 47, 64, 67, 80, 82, 82, 90, 90, 101, 102, 108, 122, 123, 127, 132, 139, 142, 149, 152, 156, 173, 188, 197, 201, 211, 218, 234, 237, 252, 258, 266, 283, 380, 382, 384, 388, 408, 420, 429, 431]}}, "density_of_states": {"bin_width_cm-1": 25, "percent_of_modes": [0, 4, 9, 11, 11, 13, 4, 7, 8, 7, 6, 1, 0, 0, 0, 10, 6, 4]}, "mean_frequency_cm-1": 196, "mean_frequency_by_element_cm-1": {"K": 100, "Tb": 102, "Ge": 218, "S": 238}, "debye_temperature_of_the_mean_frequency_K": 375, "widest_gap_cm-1": 87, "branch_groups": [{"branches": 34, "range_cm-1": [0, 290], "kinetic_energy_percent": {"S": 53, "K": 18, "Tb": 18, "Ge": 12}}, {"branches": 4, "range_cm-1": [377, 399], "kinetic_energy_percent": {"S": 84, "Ge": 15}}, {"branches": 4, "range_cm-1": [408, 447], "kinetic_energy_percent": {"S": 67, "Ge": 32}}], "zero_point_energy_meV_per_atom": 36.4, "vibrational_free_energy_meV_per_atom": {"50 K": 36, "100 K": 32, "200 K": 13, "298 K": -16, "600 K": -146, "1000 K": -378}, "vibrational_entropy_J_per_K_mol_atoms": {"50 K": 4.0, "100 K": 11.5, "200 K": 23.8, "298 K": 32.5, "600 K": 49.1, "1000 K": 61.6}, "isochoric_heat_capacity_J_per_K_mol_atoms": {"50 K": 7.3, "100 K": 14.4, "200 K": 20.6, "298 K": 22.7, "600 K": 24.3, "1000 K": 24.7}, "isochoric_specific_heat_at_298_K_J_per_g_K": 0.399, "mean_on_site_force_constant_N_per_m": {"K": 25, "Tb": 125, "Ge": 287, "S": 130}, "rms_displacement_along_one_axis_at_298_K_Å": {"K": 0.163, "Tb": 0.102, "Ge": 0.101, "S": 0.115}, "rms_displacement_along_one_axis_at_0_K_Å": {"K": 0.069, "Tb": 0.037, "Ge": 0.042, "S": 0.055}, "rms_displacement_by_axis_at_298_K_Å": {"K": {"a": 0.174, "b": 0.181, "c": 0.126}, "Tb": {"a": 0.093, "b": 0.103, "c": 0.108}, "Ge": {"a": 0.092, "b": 0.101, "c": 0.107}, "S": {"a": 0.108, "b": 0.121, "c": 0.114}}}, "ground_state": {"method": "r²SCAN+rVV10", "program": "our DFT code", "energy_above_hull_meV_per_atom": 0, "magnetic_order_without_4f_moments": "none"}, "notes_on_the_results": {"notes": ["The zone's boundary is listed only where a wave doubles the cell. The softest mode there has 46% of its kinetic energy on Tb, 33% on S and 19% on Ge, and moves the atoms mostly along b."]}, "run_times": {"this_property": ["Our DFT code, r²SCAN+rVV10 single point (14 atoms, 48 k-points): 39 s on 4 vCPUs (AMD EPYC).", "Our DFT code, r²SCAN+rVV10 single point, 189 runs: from 9 s (14 atoms, 48 k-points) to 28 s (28 atoms, 24 k-points) on 16 vCPUs (AMD EPYC), summing to 50 min.", "Our DFT code, r²SCAN DFPT permittivity and Born charges with their ground state (14 atoms, 48 k-points, 192-point k-mesh for the field's response in a reduced basis, 640-point k-mesh for the sum of the electric susceptibility): 2.8 min on 16 vCPUs (AMD EPYC).", "phonopy, phonon spectrum and thermal properties from given force constants (14 atoms): 3 s on 4 vCPUs (AMD EPYC).", "phonopy, phonon density of states from given force constants (14 atoms): 2 s on 4 vCPUs (AMD EPYC).", "phonopy, phonon dispersion from given force constants (14 atoms): 2 s on 4 vCPUs (AMD EPYC).", "Together these used 14 vCPU-hours."]}}